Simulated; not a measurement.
{"formula": "ScHfRu", "space_group": "Amm2", "property": "optical response and colour of a metal", "method": {"name": "r²SCAN", "program": "dft", "known_error": "In our tests on 21 metals, its reflectance near 633 nm missed the measured one by 4 percentage points in the median, but by 19 to 28 in copper, TiN and AuAl₂, and in an earlier test by 38 in VN."}, "notes": ["The spectrum is that of independent particles, without local fields or spin–orbit coupling. The free electrons' damping isn't calculated, but taken as 0.1 eV. The transitions between bands are smeared by 0.1 eV, and their lifetimes, which would smooth peaks and dips, are left out.", "A reflectance is a flat surface's at normal incidence, and the colour is that of its mirror reflection in daylight. They and ε are means over polarisations. The film is free-standing and has that mean ε, and the sunlight is AM1.5G. The sphere is far smaller than the wavelength, and a value for a range is a mean over photon energy.", "The lowest plasmon is taken as the first energy at which ε₁ rises through zero with an ε₂ under 2, or under 5 if that zero is sharp. The strongest peak of energy loss can lie far higher. Over 8 eV ε₁ often grazes zero, so the plasmon can be many eV wide, and another zero could have counted. Its energy hasn't been tested against measurement."], "structure": {"cell": {"a": 4.759, "b": 3.286, "c": 14.396}, "sites": [["Sc", "2a", 0, 0, 0], ["Sc", "2b", 0.5, 0, 0.1454], ["Hf", "2a", 0, 0, 0.2961], ["Hf", "2b", 0.5, 0, 0.4457], ["Ru", "2a", 0, 0, 0.6491], ["Ru", "2b", 0.5, 0, 0.804]], "relaxed_in": "r²SCAN", "starting_structure": "a calculated one from the Alexandria database"}, "values": {"unscreened_plasma_energy_of_free_electrons_eV": 3.8, "least_unscreened_plasma_energy_over_polarisations_eV": 3.14, "polarisation_of_plasmon_and_onset": "along a", "lowest_plasmon_eV": 13.69, "interband_onset_eV": null, "reflectance_percent": {"450 nm": 48, "550 nm": 50, "633 nm": 55, "650 nm": 55}, "permittivity_at_633_nm": {"ε1": 2.3, "ε2": 23}, "interband_ε2": {"0.5 eV": 33, "0.75 eV": 28, "1 eV": 26, "1.25 eV": 22, "1.5 eV": 26, "2 eV": 22, "3 eV": 15, "5 eV": 11}, "colour_CIELAB": {"L*": 77, "a*": 3, "b*": 3, "C*": 4}, "sunlight_absorbed_by_an_opaque_piece_percent": 46, "daylight_through_a_10_nm_film_percent": 23, "width_of_hyperbolic_range_eV": 0.0, "absorption_of_a_small_sphere_in_water_um2_per_um3": {"400 to 700 nm": 13, "700 to 1350 nm": 4.8}, "mean_interband_ε2_from_800_to_2500_nm": 26}, "ground_state": {"method": "r²SCAN", "program": "dft", "energy_above_hull_meV_per_atom": 87, "magnetic_order": "none"}, "notes_on_the_results": {"notes": ["The free electrons' plasma energy is 3.80 eV (4.3 along a, 3.9 along b and 3.1 along c). The plasmon is given for light polarised along a, where the crystal conducts best. That polarisation's ε₁ first rises through zero at 1.13 eV, but with an ε₂ of 22 that is too damped to count as a plasmon. The lowest zero that is sharp, or has little loss, is the plasmon at 13.69 eV.", "For light polarised along a, the ε₂ of the transitions between bands is already over 1 at 0.3 eV, the lowest energy that is looked at, so no onset is given. A clear window, in which it stays under 1 just above the plasmon, is looked for only where the plasmon lies under 5 eV.", "The absorption of a small sphere of it in water has no strong, clear peak between 0.5 and 5 eV, but rises to 50 μm² per μm³ by 5 eV. The sphere's plasmon needs ε₁ near −3.5 and a small ε₂.", "From 0.75 eV to 1.12 eV, ε₁ is negative for one polarisation and positive for another, and that is the widest of several such stretches. But to count as hyperbolic it has to be larger in size than ε₂ in both, and no such range is 0.05 eV wide. Within that stretch it comes nearest at 0.85 eV, where ε is −7.4 + 29i along a, 7.7 + 31i along b and 1.2 + 29i along c."]}, "run_times": {"this_property": ["r²SCAN single point with independent-particle optics (6 atoms, 560 k-points, 280-point k-mesh for the optics, 118 bands, k·p interpolation between the k-points): 1.8 min on 4 vCPUs (Intel Xeon)."]}}